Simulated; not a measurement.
{"formula": "NH4Ti(C2O4)2·2H2O", "space_group": "P6_422", "property": "relaxed structure and formation energy", "method": {"name": "r²SCAN+U+rVV10 (U = 1.4 eV on Ti)", "program": "dft", "known_error": "On molecular and organic crystals with hydrogen in our tests, none with a Hubbard U, it put 14 formation energies 0.1 eV per atom below their measured enthalpies, and made volumes 5% too small, on average. Its competing phases and elements may have used any of our builds. Put on one zero, their energies agreed within 0.13 meV per atom in nine of ten, but about one magnetic run in fifty ended in another state."}, "notes": ["The hull is built from a list of measured and predicted phases of these elements, in the same method. Most of those were relaxed by a learned potential and then loosely by DFT, which in a few left the potential's cell as it was.", "The energies of the metals with a U, and of O₂, F₂ and Cl₂, each have a shift that is fitted to measured formation enthalpies.", "The formation energy leaves out zero-point energy, which matters with so much hydrogen, and in our tests those of compounds rich in N–H bonds lay 0.06 to 0.19 eV per atom below their measured enthalpies.", "A label such as H1 counts that element's sites, in the structure's order.", "The formation energy is relative to N₂ molecules, H₂ molecules, Ti's fitted energy, graphite and O₂'s fitted energy.", "Our list of phases has no other structure of this formula, so none was compared.", "Its gap is called direct or indirect in the zone of the magnetic cell, which is twice as large as the crystal's primitive cell and folds its bands.", "In our tests on six oxides and oxyhalides of Ti or V with one d electron, the gap in r²SCAN with a U was 0.1 to 0.7 eV too narrow in three, but about 0.8 too wide in the three whose measured gaps are only 0.1 to 0.2 eV.", "r²SCAN+U+rVV10 can choose the wrong magnetic order, or give one to a crystal that really has none.", "A U can give moments to a compound with one d electron that really has none, as it does the metal SrVO₃, and VO₂, whose ions really pair."], "caution": "Some of these results are doubtful; see the notes after them.", "structure": {"cell": {"a": 8.891, "c": 10.885}, "sites": [["N", "3a", 0, 0, 0], ["H", "12k", 0.0261, 0.105, 0.721], ["H", "12k", 0.101, 0.3639, 0.8203], ["Ti", "3c", 0.5, 0, 0], ["C", "6j", 0.211, 0.422, 0.5], ["C", "6j", 0.3091, 0.6182, 0.5], ["O", "6h", 0.2494, 0, 0.5], ["O", "12k", 0.0753, 0.3487, 0.4369], ["O", "12k", 0.2386, 0.5498, 0.2244]], "relaxed_in": "r²SCAN+U+rVV10 (U = 1.4 eV on Ti)", "before_relaxation": {"source": "a measured one from the Crystallography Open Database", "space_group": "P6_422", "cell": {"a": 8.939, "c": 10.893}, "sites": [["N", "3a", 0, 0, 0], ["H", "12k", 0.0156, 0.1043, 0.7171], ["H", "12k", 0.1091, 0.3592, 0.8121], ["Ti", "3c", 0.5, 0, 0], ["C", "6j", 0.2105, 0.421, 0.5], ["C", "6j", 0.3083, 0.6166, 0.5], ["O", "6h", 0.2498, 0, 0.5], ["O", "12k", 0.0761, 0.3486, 0.4368], ["O", "12k", 0.237, 0.551, 0.2236]]}}, "values": {"formation_energy_eV_per_atom": -1.272, "energy_above_hull_meV_per_atom": 64, "band_gap_eV": 1.84, "gap_is_direct": false, "least_direct_gap_eV": 1.89, "density_g_per_cm3": 1.86, "volume_Å3_per_atom": 10.35, "magnetic_order": "antiferromagnetic", "kind_of_order_is_decided_in_this_method": true, "net_moment_μB_per_formula_unit": 0.0, "dimensions_of_bonding": 3, "is_polar": false, "nearest_neighbours_Å": {"H–O": 0.97, "N–H": 1.03, "C–O": 1.25, "Ti–O": 2.11}, "neighbours": {"N": "4 H at 1.03 Å", "H1": "1 N at 1.03 Å, facing 1 O at 1.87 Å (N–H···O 162°)", "H2": "1 O at 0.97 Å, facing 1 O at 1.84 Å (O–H···O 166°)", "Ti": "8 O (4 at 2.11 and 4 at 2.27 Å) [TiO₈ square antiprism]", "C1 and C2": "2 O at 1.25 to 1.26 Å (126 to 129° apart) and 1 C at 1.51 Å", "O1": "2 H at 0.97 Å (109° apart)", "O2 and O3": "1 C at 1.25 to 1.26 Å and 1 Ti at 2.11 to 2.27 Å (C–O–Ti 114 to 120°)"}, "lowest_mixture_of_other_formulas": [{"formula": "NH4HCO3", "space_group": "Pccn", "share_of_atoms": 0.417, "formation_energy_eV_per_atom": -0.981, "structure_is_from": "the Materials Project"}, {"formula": "CO2", "space_group": "Pa-3", "share_of_atoms": 0.219, "formation_energy_eV_per_atom": -1.419, "structure_is_from": "the Materials Project"}, {"formula": "H2O", "space_group": "R-3", "share_of_atoms": 0.188, "formation_energy_eV_per_atom": -1.085, "structure_is_from": "the Materials Project"}, {"formula": "TiO2", "space_group": "Pbcn", "share_of_atoms": 0.125, "formation_energy_eV_per_atom": -3.308, "structure_is_from": "the Materials Project"}, {"formula": "C", "share_of_atoms": 0.052}], "energy_above_that_mixture_meV_per_atom": 64}, "measured": ["Measured at 298 K: a = 8.939 Å and c = 10.893 Å (Sheu et al., Acta Crystallographica B, 1996; COD 2101509). The relaxed volume is 1.1% smaller. In the measured cell, the relaxed fractional coordinates put every atom but H within 0.03 Å of its measured place, and every H within 0.14 Å. A measured place of H is often rough, above all where it was found with X-rays, which hardly see H and put it too near the atom that it is bonded to.", "Measured: volume 10.47 Å³/atom (298 K, diffraction).", "Measured: volume 10.49 Å³/atom (298 K, diffraction)."], "notes_on_the_results": {"notes": ["DFT reaches this structure both by itself and after a learned potential has taken the relaxation's first steps. No distortion of lower symmetry was looked for, except any that an order of spins or orbitals brings, so the crystal may be unstable against one.", "The TiO₂ in the mixture lies 5 meV per atom below its usual form, which is in space group P4_2/mnm (COD 9001681).", "The relaxed crystal is itself among the listed phases, one from the Materials Project, and the Materials Project or the COD lists a sample in its space group.", "Occupations of the d shells' natural orbitals, out of 1 for each spin, with U = 1.4 eV on Ti: Ti, majority 0.94, 0.17, 0.15 × 3 and minority 0.16, 0.14, 0.13, 0.12, 0.05.", "The electrons with a U may settle in several states, and this is the lowest that a search found in this cell."]}, "run_times": {"relaxation_and_ground_state": ["The learned potential PET-MAD, first guess at the structure, which DFT may not use (72 atoms): 25 s on 4 vCPUs (AMD EPYC).", "r²SCAN+U+rVV10 single point, 11 runs: from 12 s (72 atoms, 3×3×3 k-mesh, light settings) to 42 s (144 atoms, 18 k-points, spin-polarised, light settings) on 16 vCPUs (AMD EPYC), summing to 5.0 min.", "r²SCAN+U+rVV10 search for the lowest filling of the orbitals, 3 runs (spin-polarised, light settings): from 33 s (144 atoms, 4 k-points) to 2.2 min (72 atoms, 2×2×2 k-mesh) on 16 vCPUs (AMD EPYC), summing to 4.0 min.", "r²SCAN+U+rVV10 relaxation, 8 runs: from 41 s (72 atoms, 3×3×3 k-mesh, 8 steps) to 2.7 min (72 atoms, 100 k-points, spin-polarised, 4 steps) on 16 vCPUs (AMD EPYC), summing to 10 min.", "r²SCAN+U+rVV10 single point with band energies, 2 runs (144 atoms, 50 k-points, spin-polarised): 2.4 min (bands at 20 k-points) and 3.6 min (bands at 32 k-points) on 16 vCPUs (AMD EPYC).", "Together these used 6.7 vCPU-hours."]}}